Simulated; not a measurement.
{"formula": "Sr3GeTe4", "space_group": "Pmn2_1", "property": "electric field gradients and quadrupole couplings", "method": {"name": "r²SCAN+rVV10", "program": "dft", "known_error": "In our tests on 74 crystals, 83 quadrupole couplings of various elements lay typically 10% from the measured ones, and within 25% four times in five, though small ones can be far off."}, "notes": ["The gradients are for atoms at rest. Vzz is the tensor's principal value of largest size. A coupling is the size of eQVzz/h, for the isotope's tabulated quadrupole moment Q (Stone, IAEA, INDC(NDS)-0833, 2021). A site's number counts its element's sites in the structure's order.", "Spin–orbit coupling is left out, which can move the gradients at and beside Te. In our tests it moved some heavy elements' by next to nothing, and Bi's in Bi₂Se₃ by over half.", "The remaining notes are on the crystal's structure and ground state.", "The gap in r²SCAN+rVV10 is typically 20 to 30% too narrow, by our tests.", "With spin–orbit coupling a gap in r²SCAN+rVV10 is usually too narrow, so it needn't be nearer the real one than the gap without."], "caution": "Some of these results are doubtful; see the notes after them.", "structure": {"cell": {"a": 13.083, "b": 6.605, "c": 6.606}, "sites": [["Sr", "2a", 0, 0.2464, 0], ["Sr", "4b", 0.25, 0.2482, 0.4972], ["Ge", "2a", 0, 0.7878, 0.5395], ["Te", "2a", 0, 0.2075, 0.5031], ["Te", "2a", 0, 0.7496, 0.9589], ["Te", "4b", 0.2405, 0.7488, 0.498]], "relaxed_in": "r²SCAN+rVV10", "starting_structure": "a calculated one from the Alexandria database"}, "values": {"sites": {"Sr1": {"Vzz_1e21_V_per_m2": 0.99, "asymmetry": 0.91, "isotope": "87Sr", "quadrupole_coupling_size_MHz": 7.33, "highest_NQR_line_MHz": 1.14}, "Sr2": {"Vzz_1e21_V_per_m2": 0.5, "asymmetry": 0.67, "isotope": "87Sr", "quadrupole_coupling_size_MHz": 3.7, "highest_NQR_line_MHz": 0.594}, "Ge": {"Vzz_1e21_V_per_m2": 8.7, "asymmetry": 0.16, "Vzz_axis": "along a", "isotope": "73Ge", "quadrupole_coupling_size_MHz": 41.2, "highest_NQR_line_MHz": 6.86}, "Te1": {"Vzz_1e21_V_per_m2": 32.9, "asymmetry": 0.09}, "Te2": {"Vzz_1e21_V_per_m2": 32.8, "asymmetry": 0.09}, "Te3": {"Vzz_1e21_V_per_m2": 16.0, "asymmetry": 0.03}}}, "ground_state": {"method": "r²SCAN+rVV10", "program": "dft", "energy_above_hull_meV_per_atom": 57, "magnetic_order": "none"}, "notes_on_the_results": {"notes": ["By Löwdin's projections, Ge's p orbital along the axis of Vzz holds 0.60 electrons, and the two across it 0.70 each on average. These counts move charge from anions to cations, so they compare only between sites with like neighbours, and to about 0.03 electron. In our tests an imbalance of under 0.2 electron followed the gradient poorly.", "Where the asymmetry is near 1, Vzz's sign and axis say little."]}, "run_times": {"this_property": ["r²SCAN+rVV10 single point with electric field gradients (16 atoms, 64 k-points): 55 s on 4 vCPUs (AMD EPYC).", "r²SCAN+rVV10 single point (16 atoms, 64 k-points): 80 s on 4 vCPUs (AMD EPYC).", "Together these used 9.0 vCPU-minutes."]}}